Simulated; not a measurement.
{"formula": "Zr2RhIrBi2", "space_group": "Pm", "property": "effective masses", "method": {"name": "r²SCAN without spin–orbit coupling or phonons, as the bare bands' conductivity masses, averaged over each edge's carriers at 300 K", "program": "The DFT code and BoltzTraP2 26.3.1", "known_error": "We have no test on the edges of a gap that may lie between d levels, whose masses depend strongly on the functional."}, "notes": ["A carrier's mass is the harmonic mean over directions.", "The distance to the next band is the least at one k-point, among the states within 0.1 eV of the edge.", "A density-of-states mass gives the effective density of states at 300 K, and can lie under the conductivity mass where a band isn't parabolic.", "Spin–orbit coupling on its heavy atoms can change the masses markedly.", "Spin–orbit coupling splits a degenerate valence top, and can make the holes' density-of-states mass lighter."], "caution": "The crystal's structure or ground state is in some doubt; see the notes after the results.", "values": {"electron_mass_mₑ": 0.28, "electron_masses_by_direction_mₑ": {"at 2° from the normal to the bc plane": 0.27, "along b": 0.28, "at 2° from c": 0.29}, "electron_density_of_states_mass_mₑ": 0.24, "effective_density_of_conduction_states_at_300_K_per_cm3": 3e+18, "conduction_bottom_at": "Γ", "distance_to_the_next_conduction_band_eV": 0.3, "hole_mass_mₑ": 0.56, "hole_density_of_states_mass_mₑ": 1.7, "effective_density_of_valence_states_at_300_K_per_cm3": 5.4e+19, "valence_top_at": "Γ", "distance_to_the_next_valence_band_eV": 0.0}, "structure": {"cell": {"a": 7.871, "b": 4.544, "c": 15.067, "beta": 100.01}, "sites": [["Zr", "1a", 0, 0, 0], ["Zr", "1a", 0.249, 0, 0.749], ["Zr", "1a", 0.4984, 0, 0.4986], ["Zr", "1a", 0.7494, 0, 0.2493], ["Zr", "1b", 0.002, 0.5, 0.5001], ["Zr", "1b", 0.2513, 0.5, 0.2501], ["Zr", "1b", 0.5012, 0.5, 0.0001], ["Zr", "1b", 0.7519, 0.5, 0.7498], ["Rh", "1a", 0.0628, 0, 0.1879], ["Rh", "1a", 0.5632, 0, 0.6868], ["Rh", "1a", 0.8128, 0, 0.4366], ["Rh", "1b", 0.5635, 0.5, 0.1878], ["Ir", "1a", 0.3128, 0, 0.9371], ["Ir", "1b", 0.0625, 0.5, 0.687], ["Ir", "1b", 0.3124, 0.5, 0.4367], ["Ir", "1b", 0.8131, 0.5, 0.9369], ["Bi", "1a", 0.122, 0, 0.3737], ["Bi", "1a", 0.3755, 0, 0.1261], ["Bi", "1a", 0.6245, 0, 0.8732], ["Bi", "1a", 0.8719, 0, 0.623], ["Bi", "1b", 0.1261, 0.5, 0.8749], ["Bi", "1b", 0.3787, 0.5, 0.6255], ["Bi", "1b", 0.6282, 0.5, 0.3745], ["Bi", "1b", 0.8763, 0.5, 0.1261]], "relaxed_in": "r²SCAN", "starting_structure": "a calculated one from the Open Quantum Materials Database"}, "ground_state": {"method": "r²SCAN", "program": "dft", "energy_above_hull_meV_per_atom": 0, "magnetic_order": "none"}, "notes_on_the_results": {"notes": ["Three bands meet at the valence top, to within 5 meV.", "The remaining notes are on the crystal's structure and ground state.", "The ground state's band edges weren't searched for again with spin–orbit coupling, so its gap with that may be too wide.", "Spin–orbit coupling narrows the gap in r²SCAN little, if at all. In our tests on such compounds of Pb, Bi or Po, that gap was typically 20 to 30% narrower than HSE06's, which may itself be too wide."]}, "run_times": {"this_property": ["r²SCAN single point with band energies, 6 runs (24 atoms, 40 k-points): from 46 s (bands at 39 k-points) to 4.2 min (bands at 320 k-points) on 16 vCPUs (AMD EPYC), summing to 17 min.", "BoltzTraP2, band interpolation and Boltzmann transport (24 atoms, 14 bands, 747 irreducible k-points): 28 s on 4 vCPUs (AMD EPYC).", "Together these used 4.6 vCPU-hours."]}}